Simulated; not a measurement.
{"formula": "Ba8Al10O5(BO3)12", "space_group": "P-1", "property": "point defect", "of": {"defect": "La on Ba's site", "site": ["Ba", "2i", 0.3041, 0.9251, 0.8476]}, "method": {"name": "HSE06 supercell at one k-point, with the atoms held where r²SCAN left them after a search in PBEsol, and corrected for its size", "program": "VASP 6.6.1, with our DFT code for the band gap and the permittivities, and pydefect 0.10.1 for the correction"}, "notes": ["Where La has a partly filled d or f shell, its levels are less sure, since its structures and spins come from semilocal functionals, and a hybrid too can misplace such a shell.", "This La has its usual valence at a charge of +1, so at −1 the last electrons may be trapped on the host's atoms beside it. Only the nearest neighbours are listed, so longer bonds may be left out.", "The remaining notes are on the crystal's structure and ground state.", "The gap in r²SCAN is typically 20 to 30% too narrow, by our tests."], "caution": "Some of these results are doubtful; see the notes after them.", "structure": {"cell": {"a": 9.255, "b": 9.823, "c": 11.109, "alpha": 76.17, "beta": 73.37, "gamma": 78.04}, "sites": [["Ba", "2i", 0.2764, 0.448, 0.8558], ["Ba", "2i", 0.2891, 0.5565, 0.443], ["Ba", "2i", 0.2897, 0.072, 0.4465], ["Ba", "2i", 0.3041, 0.9251, 0.8476], ["Al", "2i", 0.0481, 0.1605, 0.0073], ["Al", "2i", 0.0797, 0.292, 0.7068], ["Al", "2i", 0.0839, 0.7888, 0.7035], ["Al", "2i", 0.3696, 0.863, 0.2045], ["Al", "2i", 0.3973, 0.3659, 0.1866], ["B", "2i", 0.0605, 0.9243, 0.3369], ["B", "2i", 0.0685, 0.426, 0.3344], ["B", "2i", 0.3195, 0.151, 0.0915], ["B", "2i", 0.3823, 0.6585, 0.0601], ["B", "2i", 0.401, 0.2154, 0.6562], ["B", "2i", 0.4035, 0.7153, 0.645], ["O", "1a", 0, 0, 0], ["O", "2i", 0.0344, 0.562, 0.3595], ["O", "2i", 0.0372, 0.0622, 0.3529], ["O", "2i", 0.053, 0.6355, 0.6663], ["O", "2i", 0.0594, 0.1353, 0.6659], ["O", "2i", 0.0593, 0.2857, 0.8665], ["O", "2i", 0.0746, 0.7686, 0.8643], ["O", "2i", 0.2041, 0.8472, 0.3304], ["O", "2i", 0.214, 0.3568, 0.3209], ["O", "2i", 0.2408, 0.1173, 0.0185], ["O", "2i", 0.2741, 0.3138, 0.6346], ["O", "2i", 0.2756, 0.8153, 0.6274], ["O", "2i", 0.3243, 0.2898, 0.0887], ["O", "2i", 0.3624, 0.7981, 0.0747], ["O", "2i", 0.3814, 0.554, 0.1672], ["O", "2i", 0.3953, 0.0429, 0.1674], ["O", "2i", 0.4039, 0.6351, 0.939], ["O", "2i", 0.4217, 0.5838, 0.6215], ["O", "2i", 0.4371, 0.0916, 0.6162], ["O", "2i", 0.4831, 0.2482, 0.7308], ["O", "2i", 0.4957, 0.2475, 0.3013]], "relaxed_in": "r²SCAN", "starting_structure": "a calculated one from the Materials Project"}, "values": {"host_band_gap_eV": 6.25, "stable_charges": null, "transition_levels": [{"charges": "+1/-1", "above_valence_band_eV": null, "below_conduction_band_eV": null}]}, "ground_state": {"method": "r²SCAN", "program": "our DFT code", "energy_above_hull_meV_per_atom": 0, "magnetic_order": "none"}, "notes_on_the_results": {"notes": ["Charges from +1 to −3 were calculated, in a supercell of 71 atoms whose images lie 9.3 Å apart. There, at one mean-value k-point, away from Γ, VASP relaxed 22 defect structures with PBEsol, and then, with r²SCAN, the best at each charge that the defect held. A relaxation stops, often at its first step in the second functional, once it is predicted to gain under 4 meV more in the first or 8 meV in the second, and that gain is counted. One that runs out of steps may have up to 50 meV left. The size correction (after Kumagai and Oba) uses a static permittivity of 7.8 to 8.7 by axis. Of three sites it is on the one that is lowest at a charge of +1, by 0.23 and 0.81 eV in PBEsol. Its other charges were started only there, and on another site its levels may differ. Of the four sites that Ba has, only three were calculated.", "VASP then ran HSE06 on three of the defect's structures and on the perfect cell, with the atoms held. Those are the states that were stable in r²SCAN or might become so, with any other spin that lay lowest in PBEsol but that neither of the two could hold, and the hybrid hasn't tested any other charge. The valence-band top is the perfect cell's highest level, moved by r²SCAN's step from its k-point to the true top, and the gap of 6.2 eV is HSE06's by our DFT code.", "The study in r²SCAN has these doubts. At a charge of 0 the electron settles on La, whose empty 4f levels r²SCAN puts too low, so that charge's energy and levels aren't settled. The hybrid ran only on its structures, so a level beside a charge of 0 isn't settled here either.", "As the Fermi level rises through the gap, the defect's charge seems to go from +1 to −1. (+1/−1) isn't settled: at a charge of 0, the study in r²SCAN, with self-interaction taken out, traps its electron, and the hybrid binds it less than that study does, and by under 0.6 eV if at all, on a structure from that study. Whatever that state's energy, the charges +1 and −1 cross 5.58 eV above the valence-band top and 0.66 eV below the conduction-band bottom, so the donor level is at least that deep. The charge of −1 may not be stable at all, since the state at a charge of 0 may lie lower.", "Counting from the valence-band top, the study from r²SCAN's energies, in the same gap, has (+1/0) at 4.45 eV. That study's energy at a charge of 0 isn't plain r²SCAN's, whose self-interaction tends to spread a carrier. The trapped electron's energy is taken from its orbital, as calculated in the same structure without that carrier. Not all of that study's levels are settled.", "At a charge of +1, it has 9 O at 2.46 to 2.95 Å and 3 B at 3.00 to 3.28 Å, where Ba had 9 O at 2.69 to 2.99 Å and 3 B at 3.19 to 3.24 Å. At a charge of −1, it has 9 O at 2.28 to 2.86 Å and 2 B at 3.11 to 3.13 Å, where Ba had 9 O at 2.69 to 2.99 Å and 3 B at 3.19 to 3.24 Å (of which 1 B is now 3.57 Å away).", "With self-interaction taken out, the study in r²SCAN traps an electron 1.80 eV from the conduction-band bottom, at a charge of 0. Methods can differ by half an eV or more on such a carrier, even on one structure.", "These further numbers aren't settled. A state at a charge of 0 isn't counted, since a carrier is bound less than in r²SCAN with its self-interaction taken out. If it is counted, then by HSE06's own states, at +1, 0 and −1, (+1/0) lies 0.11 eV inside the conduction band.", "No starting structure put a second electron into the first one's distortion, so a state with two may lie lower than any here, which would deepen its level or add one.", "HSE06 often makes so wide a gap too narrow, by a few tenths of an eV or, in the widest, by over 2 eV, so levels may lie further from one edge or both than is given, and one just inside the true gap may be missed."], "on_the_method": {"known_error": "Twenty donors' levels were 0.13 eV from measured ones on average, but the eight deeper than 0.1 eV were 0.3 off and the worst 1.2."}}, "run_times": {"this_property": ["Our DFT code, r²SCAN single point (71 atoms, 12 k-points): 17 s on 16 vCPUs (AMD EPYC).", "Our DFT code, HSE06 single point with band energies (71 atoms, 6 k-points, bands at 3 k-points): 6.1 min on 32 vCPUs (AMD EPYC).", "Our DFT code, r²SCAN single point with band energies (71 atoms, 36 k-points, bands at 4 k-points): 32 s on 16 vCPUs (AMD EPYC).", "Our DFT code, r²SCAN DFPT Γ-point phonons, permittivity and Born charges with their ground state (71 atoms, 12 k-points, further k-points of its own for the field's response): 5.9 min on 16 vCPUs (AMD EPYC).", "pydefect, finite-size charge corrections, 31 runs: 2 to 4 s each on 4 vCPUs, summing to 72 s.", "Its runs, timed or not, include those on the perfect crystal, and the semilocal search for the defect's structures."]}}